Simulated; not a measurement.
{"formula": "SrBr2·H2O", "space_group": "Pnma", "property": "lattice thermal conductivity", "of": {"temperature_K": 300}, "method": {"name": "the phonons' Boltzmann equation with three-phonon, four-phonon and isotope scattering, and wave-like tunnelling between branches, on forces from r²SCAN", "program": "The DFT code, phono3py 4.13 and FourPhonon 1.3, with our own scripts for the force constants", "known_error": "In our tests near 300 K, some in PBEsol, crystals that were too anharmonic for this method or had imaginary modes came out at 0.3 to 4 times the measured value."}, "notes": ["The crystal is taken as perfectly ordered, and any mixing of its elements on one kind of site, as in a solid solution, would usually lower the conductivity, and greatly if their masses differ widely.", "An element's sites are numbered in the order in which the structure lists them.", "Wavevectors q are in the reciprocal axes of the conventional cell.", "The remaining notes are on the crystal's structure and ground state.", "The gap in r²SCAN is typically 20 to 30% too narrow, by our tests."], "caution": "Some of these results are doubtful; see the notes after them.", "structure": {"cell": {"a": 11.464, "b": 4.31, "c": 9.227}, "sites": [["Sr", "4c", 0.19, 0.25, 0.1141], ["O", "4c", 0.1745, 0.25, 0.6127], ["H", "4c", 0.1188, 0.25, 0.6922], ["H", "4c", 0.126, 0.25, 0.5264], ["Br", "4c", 0.3847, 0.25, 0.848], ["Br", "4c", 0.3985, 0.25, 0.3848]], "relaxed_in": "r²SCAN", "starting_structure": "a calculated one from the Materials Project"}, "values": {"conductivity_W_per_m_K": null}, "ground_state": {"method": "r²SCAN", "program": "dft", "energy_above_hull_meV_per_atom": 0, "magnetic_order": "none"}, "notes_on_the_results": {"notes": ["The conductivity isn't settled, since the calculation gives its phonons a mean width of 78.9% of their frequencies, counting none as over 100%, which is too wide for the method, whose limit is 8%. That width may be the method's error, since the crystal has stiff bonds, with phonons up to 3690 cm⁻¹, and where such bonds swing, as in a molecular ion, this method can overstate four-phonon scattering. Without four-phonon scattering, whose calculated rates are unsure once they are so high, the mean width would be 5.2%. The fitted force constants give no imaginary phonon.", "The solution itself came to 0.91 W/(m K), as a mean over directions. That and the figures below may be far off, and count as no values. In our tests, crystals that were too anharmonic mostly came out at 0.4 to 0.9 times their measured conductivities, but CuI at 4 times. The force constants were fitted to the forces in 58 randomly displaced supercells, with Born charges found by perturbation theory with r²SCAN.", "By direction, the solution came to 0.81 W/(m K) along a, 0.17 along b and 1.74 along c. These values by direction aren't settled, since the mesh of phonons is too coarse for them.", "The heat capacity is 1.65 MJ/(m³ K). In displacements as large as classical thermal motion's, the cubic forces are 19% of the harmonic ones. The strongest bonds set that figure, which says little of a loosely held atom. Over all the modes, most of which carry little heat, the phonons' widths are on average 78.9% of their frequencies, and would be 5.2% without four-phonon scattering. Four-phonon collisions make 74% of the scattering of those that carry the heat.", "Half of the heat is carried by phonons below 22 cm⁻¹, and nine tenths below 80, in a spectrum that reaches 3690 and whose widest gap runs from 1614 to 3625. Half is carried by free paths of over 3.5 nm, in modes that hold 0.15% of the heat capacity. Half is carried by phonons that are faster than 1.8 km/s, and half by those that live longer than 1.7 ps. These medians follow whichever modes still carry the heat, so more scattering can raise them.", "By frequency, in steps of 20 cm⁻¹ from zero, the shares of the heat are 45, 38, 5, 2, 4 and 3%, with 4% above 120. By branch, counted from the lowest at each wavevector, the first 6 carry 22, 43, 18, 2, 1 and 0%, and the other 66 together 14%.", "These are the 8 modes with the largest shares of the heat on this mesh of 275 wavevectors, each with its number of equivalent wavevectors, its frequency, speed and lifetime, and their joint share: branch 2 at q = (1/5, 0, 0), ×2, 11 cm⁻¹, 1.9 km/s, 24 ps, 17.0%; branch 2 at q = (2/5, 0, 0), ×2, 22 cm⁻¹, 1.7 km/s, 14 ps, 7.0%; branch 3 at q = (0, 1/11, 0), ×2, 26 cm⁻¹, 3.5 km/s, 1.9 ps, 6.0%; branch 1 at q = (0, 1/11, 0), ×2, 13 cm⁻¹, 1.9 km/s, 5.3 ps, 5.1%; branch 1 at q = (0, 1/11, 1/5), ×4, 18 cm⁻¹, 1.7 km/s, 3.4 ps, 4.3%; branch 2 at q = (0, 0, 1/5), ×2, 15 cm⁻¹, 2.0 km/s, 3.3 ps, 3.6%; branch 1 at q = (0, 0, 1/5), ×2, 13 cm⁻¹, 1.7 km/s, 4.2 ps, 3.4%; branch 3 at q = (1/5, 1/11, 0), ×4, 32 cm⁻¹, 3.2 km/s, 0.76 ps, 3.2%. The modes nearest Γ also stand for the longer waves that the mesh misses, so their shares, and those of the lowest frequencies, depend on the mesh. The four-phonon rates are sampled at random, so the lifetime and share of a mode that is scattered mostly that way can be far off.", "It would be 61% higher without four-phonon scattering, the same with one isotope of each element, and the same by relaxation times, which treat every collision as resisting the flow. Tunnelling between modes gives 95% of it, or 0.86 W/(m K), which is left out of the shares of the heat above. In grains of 100 nm, whose walls scatter every phonon, it is 0.90 W/(m K), or 99% as much. That includes 0.86 W/(m K) of tunnelling, which was calculated again with the walls' scattering added to the modes' widths. Of the heat in those grains, tunnelling aside, half is carried below 23 cm⁻¹ and nine tenths below 87, and the lowest three branches carry 81%. Tunnelling isn't calculated again for the mean values without four-phonon scattering and with one isotope of each element, but is held at 0.86 W/(m K).", "By the fitted force constants, the lowest optical mode at Γ is 34 cm⁻¹, moving the atoms mostly along c, with 49% of its kinetic energy on Br (40% on Br1) and 42% on Sr; and the lowest mode of the waves that double the cell, at q = (1/2, 0, 0), is 24 cm⁻¹, moving the atoms mostly along c, with 57% of its kinetic energy on Br (31% on Br1 and 27% on Br2) and 35% on Sr. Under 40 cm⁻¹ the fit can be off by tens of cm⁻¹, and can hide a weak instability. A mode can be low because its atoms are heavy, so these shares needn't show which atom is held most loosely.", "At 300 K its phonons are strongly damped. Heat then also shifts their frequencies, which is left out, and can change the value by a third or more. The widths and the four-phonon share may be too high, and the conductivity too low, since the crystal has stiff bonds, with phonons up to 3690 cm⁻¹, and where such bonds swing, as in a molecular ion, this method can overstate four-phonon scattering. Hydrogen's zero-point motion is large, and its effect on the force constants is left out. In our test, r²SCAN gave LiH 1.5 times its measured conductivity, and NaH 3 times a pressed pellet's.", "A separate calculation of its harmonic spectrum, by frozen waves, found no imaginary mode at its own wavevectors."]}, "run_times": {"this_property": ["Drawing of randomly displaced supercells: 1 s on 4 vCPUs (AMD EPYC).", "r²SCAN single point, 58 runs: from 7 s (72 atoms, 3 k-points) to 24 s (120 atoms, 4 k-points) on 16 vCPUs (AMD EPYC), summing to 12 min.", "r²SCAN single point, 4 runs (72 atoms, 2 k-points): 16 to 17 s each on 4 vCPUs (AMD EPYC), summing to 67 s.", "r²SCAN DFPT permittivity and Born charges with their ground state (24 atoms, 24 k-points, further k-points of its own for the field's response): 17 s on 16 vCPUs (AMD EPYC).", "phono3py and FourPhonon, phonon Boltzmann transport with three-phonon scattering and randomly sampled four-phonon processes, after a fit of force constants to given forces (24 atoms, 275 three-phonon q-points): 3.5 min on 16 vCPUs (Intel Xeon).", "Together these used 4.3 vCPU-hours."]}}